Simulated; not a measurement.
{"formula": "TbPO4", "space_group": "I4_1/amd", "property": "point defect", "of": {"defect": "N on O's site"}, "method": {"name": "HSE06 supercell at one k-point, with the atoms held where r²SCAN left them after a search in PBEsol, and corrected for its size", "program": "VASP 6.6.1, with our DFT code for the band gap and the permittivities, and pydefect 0.10.1 for the correction"}, "notes": ["Charges from +1 to −1 were calculated, in a supercell of 72 atoms whose images lie 9.8 Å apart. There, at one mean-value k-point, away from Γ, VASP relaxed ten defect structures with PBEsol, and then, with r²SCAN, the best at each charge that the defect held. A relaxation stops, often at its first step in the second functional, once it is predicted to gain under 4 meV more in the first or 8 meV in the second, and that gain is counted. One that runs out of steps may have up to 50 meV left. The size correction (after Kumagai and Oba) uses a static permittivity of 8.1 to 9.1 by axis.", "A real Tb ion may take a hole itself, and turn tetravalent, so a state or level that has holes on other atoms may not be real.", "Each charge's spin was chosen at a k-point that splits degenerate levels, and in PBEsol unless another came close there, so a higher one may be the true one. Only the nearest neighbours are listed, so longer bonds may be left out.", "The remaining notes are on the crystal's structure and ground state.", "Tb is calculated as trivalent, with its 4f electrons held in the core, so their moment and levels are left out. Its PAW file is pslibrary's, regenerated with an added f projector that was set by agreement with VASP.", "Tb's filled 4f level can really lie above the anions' bands, and narrow the gap greatly.", "The gap in r²SCAN is usually too narrow, unless a real 4f level lies inside it."], "caution": "Some of these results are doubtful; see the notes after them.", "values": {"host_band_gap_eV": 7.88, "stable_charges": [1, 0, -1], "transition_levels": [{"charges": "+1/0", "above_valence_band_eV": 1.38, "below_conduction_band_eV": 6.5}, {"charges": "0/-1", "above_valence_band_eV": 2.82, "below_conduction_band_eV": 5.06}]}, "structure": {"origin_choice": 2, "cell": {"a": 6.925, "c": 6.044}, "sites": [["Tb", "4a", 0, 0.75, 0.125], ["P", "4b", 0, 0.25, 0.375], ["O", "16h", 0, 0.0757, 0.2164]], "relaxed_in": "r²SCAN", "starting_structure": "a measured one from the Crystallography Open Database"}, "ground_state": {"method": "r²SCAN", "program": "our DFT code", "energy_above_hull_meV_per_atom": 0, "magnetic_order_without_4f_moments": "none"}, "notes_on_the_results": {"notes": ["VASP then ran HSE06 on three of the defect's structures and on the perfect cell, with the atoms held. Those are the states that were stable in r²SCAN or might become so, and the hybrid hasn't tested any other charge. The valence-band top is the perfect cell's highest level, moved by r²SCAN's step from its k-point to the true top, and the gap of 7.9 eV is HSE06's by our DFT code. The 4f electrons of Tb are held in the core, so any band edge, level or trapping that they would bring is left out.", "As the Fermi level rises through the gap, the defect's charge goes from +1 to 0, then −1. (+1/0) lies 1.38 eV above the valence-band top and 6.50 eV below the conduction-band bottom. (0/−1) lies 2.82 eV above the valence-band top and 5.06 eV below the conduction-band bottom.", "Counting from the valence-band top, the study from r²SCAN's energies, in the same gap, has (+1/0) at 1.44 eV; (0/−1) at 2.86 eV.", "At a charge of −1, it has 1 P at 1.55 Å and 2 Tb at 2.21 to 2.29 Å, where O had 1 P at 1.54 Å and 2 Tb at 2.32 to 2.39 Å. At a charge of 0, with one unpaired electron and 78% of the atoms' spin on one N, it has 1 P at 1.61 Å and 2 Tb at 2.34 to 2.42 Å, where O had 1 P at 1.54 Å and 2 Tb at 2.32 to 2.39 Å. At a charge of +1, with two unpaired electrons and 75% of the atoms' spin on one N, it has 1 P at 1.68 Å and 1 Tb at 2.49 Å, where O had 1 P at 1.54 Å and 1 Tb at 2.32 Å.", "At a charge of 0, HSE06 leaves a force of 0.9 eV/Å, net of any in the perfect cell, on an atom, so that state might gain up to some tenths of an eV by relaxing.", "HSE06 often makes so wide a gap too narrow, by a few tenths of an eV or, in the widest, by over 2 eV, so levels may lie further from one edge or both than is given, and one just inside the true gap may be missed.", "The remaining notes are on the crystal's structure and ground state.", "Only estimates put some other structures of this formula higher, so one may still be lower. They rest partly on a stored DFT result in VASP's r²SCAN, shifted by a fit to the scale of our DFT code's r²SCAN, and partly on a structure that a learned potential relaxed, and DFT didn't."], "on_the_method": {"known_error": "Only two deep acceptors' levels were checked, which were 0.06 and 0.13 eV deeper than measured."}}, "run_times": {"this_property": ["Our DFT code, r²SCAN single point (12 atoms, 4×4×4 k-mesh): 8 s on 4 vCPUs (Intel Xeon).", "Our DFT code, HSE06 single point with band energies (12 atoms, 32 k-points, bands at 2 k-points): 18 s on 16 vCPUs (Intel Xeon).", "Our DFT code, r²SCAN single point with band energies (12 atoms, 5×5×5 k-mesh, bands at 4 k-points): 9 s on 4 vCPUs (Intel Xeon).", "Our DFT code, r²SCAN DFPT Γ-point phonons, permittivity and Born charges with their ground state (12 atoms, 4×4×4 k-mesh): 43 s on 16 vCPUs (AMD EPYC).", "pydefect, finite-size charge corrections, 11 runs: 2 to 3 s each on 4 vCPUs (AMD EPYC), summing to 24 s.", "Its runs, timed or not, include those on the perfect crystal, and the semilocal search for the defect's structures."]}}